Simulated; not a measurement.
{"title": "The residual resistivity of Rh2Si (space group Pnma) with Rh on sites of Si, 6.2 for each 100 of all its sites, which is 19% of its Si sites", "composition, at.%": {"Si": 27.1, "Rh": 72.9}, "the perfect crystal": "Rh2Si (space group Pnma), Pnma (62)", "series": ["The residual resistivity of Rh2Si (space group Pnma) with Rh on sites of Si", "The residual resistivity of Rh2Si (space group Pnma) with defects, about 6 for each 100 of all the crystal's sites", "The residual resistivity of silicides with the other element on sites of Si, about 6 for each 100 of all the crystal's sites"], "method": "The Kubo–Greenwood formula, summed by our own script on the levels and velocities of plane-wave PAW DFT in VASP 6.6.1, in r²SCAN, PBEsol and LDA, all on structures that PBEsol relaxed at 400 eV on 2×2×2 k-points. Each method has one self-consistent run on each cell, on 8 other inequivalent k-points, at 400 eV, with a Gaussian smearing of 0.1 eV and the PBE PAW datasets Si and Rh. The runs have no spin, and no moments were tried. A periodic cell conducts perfectly by itself, so each one's conductivity, as a mean over directions, was summed with an added scattering rate η of 0.1 to 0.5 eV (a Lorentzian's half width), and fitted to 1/(ρ + aη) + cη. The result is the cells' mean ρ, and the extrapolation is our own. The atoms are at rest, so it leaves out phonons, as well as grain boundaries, surfaces, spin–orbit coupling and localisation beyond the cell.", "structures found by": "Three supercells of different shapes each had 64 Si and 128 Rh sites. In each, 12 random Si atoms were replaced by Rh. Each cell was shaken and relaxed on the learned potential PET-MAD, and PBEsol then relaxed its atoms and its cell. The disorder is frozen in, and wasn't annealed. We didn't calculate whether the crystal would hold so much, or would hold it in this form, so a real film may instead have other defects, clusters or a second phase.", "our tests": "We compared about 680 of our results with about 3 defects for each 100 sites, in PBEsol, with the dilute limit by another method and program, which they needn't match exactly. In hosts with ample carriers, about 530 defects with no spin gave a median of 0.99 times that limit, with four fifths between 0.78 and 1.22 times, and all between 0.3 and 2.5. Another 70 weak scatterers, whose limit is under 5 µΩ·cm, gave 0.8 to 2.3 times, and 34 that were run with spin 0.2 to 1.9. In semimetals and other hosts with few carriers, 46 gave 0.1 to 3.3 times. That leaves out the cases that we call unresolved and ten whose guests lay in another place, and no larger amount was compared. The functionals share these errors, so their spread is no bound on them.", "lab check": "This method narrowly passed its lab check on crystals. r²SCAN (or PBEsol, for three with moments) was off by a factor of 1.32 on average, where our limit for passing is 1.35, against the measured residual resistivities of 21 crystals with 2 to 26% of vacancies or solutes. It gave 0.6 to 1.3 times the measured value, but 3.5 times for one nitride whose perfect crystal is unstable. It put in the right order all ten pairs that differ only in amount, and whose measured values differ by over 20%. None had interstitials or exchanged atoms, and none was of NiAl, TiN, Ru, Mo, Rh or Ir.", "doubts": ["Some of these results are doubtful; see the notes after them."], "results": {"r²SCAN": {"the residual resistivity, in µΩ·cm": 107, "the same from each cell alone, µΩ·cm": [109, 107, 106], "the same from η of 0.2 to 0.6 eV, µΩ·cm": 108, "the same for the perfect crystal, which should give zero, µΩ·cm": 20.4, "states at the Fermi level, per eV and atom": 0.91, "the perfect crystal's states there": 0.73}, "PBEsol": {"the residual resistivity, in µΩ·cm": 106, "the same from each cell alone, µΩ·cm": [108, 106, 105], "the same from η of 0.2 to 0.6 eV, µΩ·cm": 107, "the same for the perfect crystal, which should give zero, µΩ·cm": 20.6, "states at the Fermi level, per eV and atom": 0.98, "the perfect crystal's states there": 0.78}, "LDA": {"the residual resistivity, in µΩ·cm": 106, "the same from each cell alone, µΩ·cm": [107, 105, 105], "the same from η of 0.2 to 0.6 eV, µΩ·cm": 107, "the same for the perfect crystal, which should give zero, µΩ·cm": 20.5, "states at the Fermi level, per eV and atom": 0.98, "the perfect crystal's states there": 0.79}}, "the methods' range, as % of their mean": 1, "the resistivity over the number of defects for each 100 of all the sites, µΩ·cm": {"r²SCAN": 17, "PBEsol": 17, "LDA": 17}, "the relaxed cells, in PBEsol": {"density, g/cm³": 10.5, "the perfect crystal's density, g/cm³": 9.98, "swelling over the perfect crystal with as many sites, % by volume (unsure by 0.5 points or more)": 1.2, "the largest principal strain of any cell against the perfect crystal, at equal volumes, % (unsure by up to 2 points)": 2.0, "rms move of the atoms from their sites, Å": 0.13, "shortest and typical distance from an atom of the first element to the nearest of the second, Å": {"Si–Si": [3.22, 3.34], "Si–Rh": [2.35, 2.41], "Rh–Rh": [2.48, 2.61]}}, "the first cell": {"vectors, Å": [[5.262, -11.902, -0.011], [10.551, 7.947, -0.061], [-0.068, -0.018, 15.051]], "atoms, Å": [["Si", 4.09, 1.03, 2.93], ["Si", 6.28, -8.94, 4.53], ["Si", 8.99, -8.9, 6.7], ["Si", 6.35, -8.95, 12.07], ["Si", 1.51, 0.96, 8.36], ["Si", 8.91, -8.93, 14.27], ["Si", 9.45, -7.0, 2.93], ["Si", 6.79, -6.9, 0.76], ["Si", 8.91, -5.08, 6.69], ["Si", 9.39, -6.92, 10.49], ["Si", 6.26, -4.96, 12.0], ["Si", 6.74, -7.03, 8.33], ["Si", 8.91, -4.94, 14.2], ["Si", 6.34, -0.88, 4.45], ["Si", 6.87, -2.95, 0.73], ["Si", 9.42, -2.99, 10.47], ["Si", 6.83, -2.99, 8.21], ["Si", 8.91, -0.98, 14.16], ["Si", 9.51, 1.06, 2.93], ["Si", 6.45, 2.96, 4.51], ["Si", 6.8, 1.01, 0.75], ["Si", 9.04, 3.05, 6.69], ["Si", 9.42, 1.0, 10.45], ["Si", 6.26, 2.95, 12.0], ["Si", 6.86, 1.03, 8.21], ["Si", 8.92, 2.96, 14.21], ["Si", 9.5, 4.98, 2.92], ["Si", 6.82, 4.98, 0.73], ["Si", 14.25, -4.95, 6.68], ["Si", 9.38, 4.95, 10.47], ["Si", 11.6, -4.95, 12.04], ["Si", 6.73, 4.93, 8.31], ["Si", 14.21, -4.98, 14.19], ["Si", 14.74, -2.97, 2.89], ["Si", 11.52, -1.05, 4.42], ["Si", 12.04, -2.95, 0.7], ["Si", 14.15, -1.03, 6.71], ["Si", 14.62, -2.99, 10.42], ["Si", 11.59, -0.99, 12.03], ["Si", 14.21, -0.99, 14.19], ["Si", 12.07, 1.0, 0.71], ["Si", 3.71, -5.0, 6.71], ["Si", 4.1, -7.0, 10.53], ["Si", 11.62, 2.96, 12.04], ["Si", 12.1, 1.06, 8.29], ["Si", 3.71, -4.99, 14.26], ["Si", 4.24, -2.93, 2.97], ["Si", 1.13, -0.99, 4.6], ["Si", 1.51, -3.04, 0.79], ["Si", 0.9, -1.02, 12.08], ["Si", 1.59, -2.94, 8.36], ["Si", 3.64, -1.0, 14.35], ["Rh", 1.62, 0.99, 0.84], ["Rh", 5.48, -9.07, 2.14], ["Rh", 5.09, 1.04, 5.22], ["Rh", 8.08, -8.78, 1.52], ["Rh", 2.44, 1.12, 5.98], ["Rh", 1.71, 0.96, 3.34], ["Rh", 8.68, -8.94, 4.23], ["Rh", 4.35, 1.02, 0.52], ["Rh", 6.03, -8.97, 7.05], ["Rh", 4.3, 0.84, 10.52], ["Rh", 5.37, -8.98, 9.78], ["Rh", 5.02, 1.1, 12.97], ["Rh", 8.02, -9.01, 9.06], ["Rh", 2.4, 1.03, 13.48], ["Rh", 1.74, 0.95, 10.84], ["Rh", 8.75, -8.92, 11.8], ["Rh", 4.43, 1.04, 7.97], ["Rh", 6.06, -8.91, 14.49], ["Rh", 6.24, -4.94, 4.6], ["Rh", 5.45, -4.88, 2.13], ["Rh", 10.35, -7.1, 5.27], ["Rh", 8.09, -4.9, 1.51], ["Rh", 7.66, -7.0, 5.98], ["Rh", 6.97, -6.97, 3.19], ["Rh", 8.82, -5.1, 4.23], ["Rh", 9.69, -6.9, 0.44], ["Rh", 6.11, -5.04, 7.09], ["Rh", 5.36, -5.1, 9.74], ["Rh", 10.35, -6.93, 12.76], ["Rh", 7.99, -5.05, 9.08], ["Rh", 7.73, -6.97, 13.48], ["Rh", 7.02, -7.01, 10.76], ["Rh", 8.66, -4.95, 11.79], ["Rh", 9.59, -6.99, 8.03], ["Rh", 6.16, -4.97, 14.51], ["Rh", 9.54, -3.01, 2.92], ["Rh", 8.96, -1.01, 6.65], ["Rh", 5.42, -0.91, 2.16], ["Rh", 10.3, -2.84, 5.42], ["Rh", 8.07, -1.01, 1.49], ["Rh", 7.68, -3.17, 5.89], ["Rh", 6.97, -2.88, 3.24], ["Rh", 8.74, -0.93, 4.15], ["Rh", 9.63, -2.94, 0.37], ["Rh", 6.33, -0.94, 6.86], ["Rh", 5.98, -1.0, 11.91], ["Rh", 5.52, -1.03, 9.34], ["Rh", 10.3, -2.96, 12.77], ["Rh", 8.08, -0.97, 9.04], ["Rh", 7.63, -2.92, 13.4], ["Rh", 7.0, -3.02, 10.63], ["Rh", 8.64, -0.99, 11.68], ["Rh", 9.49, -3.09, 8.0], ["Rh", 6.07, -0.99, 14.53], ["Rh", 5.42, 2.97, 2.22], ["Rh", 10.36, 0.88, 5.3], ["Rh", 8.06, 3.01, 1.47], ["Rh", 7.77, 1.17, 5.9], ["Rh", 7.11, 1.03, 3.17], ["Rh", 8.87, 3.04, 4.21], ["Rh", 9.63, 0.99, 0.44], ["Rh", 6.13, 3.01, 6.98], ["Rh", 5.39, 3.05, 9.7], ["Rh", 10.31, 0.98, 12.74], ["Rh", 8.04, 3.0, 9.0], ["Rh", 7.64, 0.96, 13.45], ["Rh", 7.0, 1.02, 10.64], ["Rh", 8.66, 2.95, 11.78], ["Rh", 9.71, 1.04, 8.04], ["Rh", 6.09, 2.99, 14.51], ["Rh", 11.49, -4.94, 4.55], ["Rh", 10.71, -5.09, 2.09], ["Rh", 10.34, 5.13, 5.29], ["Rh", 13.32, -4.96, 1.44], ["Rh", 7.72, 5.02, 5.97], ["Rh", 7.09, 4.93, 3.17], ["Rh", 14.03, -4.91, 4.12], ["Rh", 9.69, 4.97, 0.45], ["Rh", 11.29, -5.04, 7.04], ["Rh", 10.63, -4.95, 9.74], ["Rh", 10.34, 4.91, 12.76], ["Rh", 13.31, -5.08, 9.05], ["Rh", 7.7, 4.97, 13.48], ["Rh", 7.01, 4.97, 10.76], ["Rh", 14.0, -4.96, 11.77], ["Rh", 9.72, 4.97, 8.01], ["Rh", 11.31, -4.95, 14.46], ["Rh", 10.7, -0.91, 2.08], ["Rh", 5.06, -10.94, 5.33], ["Rh", 13.35, -0.93, 1.44], ["Rh", 12.96, -3.07, 5.83], ["Rh", 12.31, -2.95, 3.1], ["Rh", 13.95, -1.04, 4.26], ["Rh", 14.9, -2.97, 0.38], ["Rh", 11.57, -0.9, 6.95], ["Rh", 12.05, -2.99, 8.29], ["Rh", 10.68, -1.04, 9.72], ["Rh", 5.06, -10.9, 12.8], ["Rh", 13.3, -0.92, 9.08], ["Rh", 12.96, -2.99, 13.46], ["Rh", 12.26, -2.99, 10.8], ["Rh", 13.98, -1.0, 11.77], ["Rh", 14.84, -3.0, 7.99], ["Rh", 11.33, -1.0, 14.44], ["Rh", 4.23, -6.99, 2.91], ["Rh", 11.58, 2.99, 4.56], ["Rh", 10.71, 3.0, 2.1], ["Rh", 5.05, -7.08, 5.36], ["Rh", 2.81, -5.01, 1.52], ["Rh", 12.99, 1.09, 5.89], ["Rh", 12.25, 0.96, 3.2], ["Rh", 3.6, -4.87, 4.25], ["Rh", 4.41, -6.93, 0.41], ["Rh", 11.41, 3.0, 7.07], ["Rh", 10.64, 3.0, 9.76], ["Rh", 5.1, -6.96, 12.79], ["Rh", 2.77, -4.92, 9.13], ["Rh", 12.96, 0.99, 13.44], ["Rh", 12.26, 0.99, 10.73], ["Rh", 3.45, -4.99, 11.84], ["Rh", 4.31, -6.97, 8.04], ["Rh", 11.31, 2.93, 14.48], ["Rh", 3.68, -1.0, 6.67], ["Rh", 10.7, 6.96, 2.17], ["Rh", 5.05, -2.78, 5.3], ["Rh", 2.78, -1.12, 1.55], ["Rh", 2.39, -3.09, 5.94], ["Rh", 1.79, -2.96, 3.22], ["Rh", 3.49, -0.94, 4.18], ["Rh", 4.44, -2.99, 0.53], ["Rh", 0.92, -0.98, 7.07], ["Rh", 4.28, -2.88, 10.51], ["Rh", 10.66, 6.95, 9.71], ["Rh", 5.01, -3.1, 12.96], ["Rh", 2.82, -1.0, 9.18], ["Rh", 2.4, -3.05, 13.59], ["Rh", 1.72, -2.98, 10.85], ["Rh", 3.29, -1.02, 12.01], ["Rh", 4.38, -3.07, 7.96], ["Rh", 0.79, -1.04, 14.49]]}, "notes_on_the_results": {"doubts": ["The perfect crystal should give zero, but gives 20 µΩ·cm in r²SCAN, 21 µΩ·cm in PBEsol and 21 µΩ·cm in LDA, as the fit can take low transitions between a crystal's own bands for scattering, and a distorted host may truly scatter. But these cells' spectrum in PBEsol is flat on average up to 0.3 eV, and each method's value is within 10% of what its lowest 0.05 eV gives with no fit, so the fit probably doesn't err so here.", "Even with no defects, the shaken crystal's atoms ended 0.04 Å (rms) from the sites that another functional gave, so the host is unstable, or its structure depends on the functional. Its own distortion is in these values and in the perfect crystal's."]}, "run_times": ["relaxations with the learned potential PET-MAD, and not DFT, 4 runs (192 atoms): 27 to 57 s each on 4 vCPUs (AMD EPYC, Intel Xeon).", "PBEsol relaxation, in VASP, 4 runs (192 atoms): 2,087 to 3,899 s each on 32 vCPUs (AMD EPYC, Intel Xeon).", "r²SCAN single point with optical matrix elements, in VASP, 6 runs (192 atoms): 2,201 to 4,748 s each on 32 vCPUs (AMD EPYC, Intel Xeon).", "PBEsol single point with optical matrix elements, in VASP, 6 runs (192 atoms): 846 to 3,196 s each on 32 vCPUs (AMD EPYC, Intel Xeon).", "LDA single point with optical matrix elements, in VASP, 6 runs (192 atoms): 1,731 to 3,220 s each on 32 vCPUs (AMD EPYC)."]}